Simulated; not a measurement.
{"formula": "Na2BeB2O5", "space_group": "C2/c", "property": "point defect", "of": {"defect": "Si on B's site"}, "method": {"name": "HSE06 supercell at one k-point, with the atoms held where r²SCAN left them after a search in PBEsol, and corrected for its size", "program": "VASP 6.6.1, with our DFT code for the band gap and the permittivities, and pydefect 0.10.1 for the correction"}, "notes": ["Charges from +1 to −1 were calculated, in a supercell of 80 atoms whose images lie 9.7 Å apart. There, at one mean-value k-point, away from Γ, VASP relaxed eleven defect structures with PBEsol, and then, with r²SCAN, the best at each charge that the defect held. A relaxation stops, often at its first step in the second functional, once it is predicted to gain under 4 meV more in the first or 8 meV in the second, and that gain is counted. One that runs out of steps may have up to 50 meV left. The size correction (after Kumagai and Oba) uses a static permittivity of 4.6 to 6.1 by axis.", "Only the nearest neighbours are listed, so longer bonds may be left out.", "The remaining notes are on the crystal's structure and ground state.", "The gap in r²SCAN is typically 20 to 30% too narrow, by our tests."], "caution": "Some of these results are doubtful; see the notes after them.", "values": {"host_band_gap_eV": 6.76, "stable_charges": [1, -1], "transition_levels": [{"charges": "+1/-1", "above_valence_band_eV": 4.71, "below_conduction_band_eV": 2.05}]}, "structure": {"cell": {"a": 5.782, "b": 8.143, "c": 8.868, "beta": 100.28}, "sites": [["Na", "8f", 0.0148, 0.1948, 0.0749], ["Be", "4e", 0, 0.7904, 0.25], ["B", "8f", 0.1652, 0.4928, 0.6768], ["O", "4e", 0, 0.4267, 0.25], ["O", "8f", 0.1559, 0.3277, 0.6588], ["O", "8f", 0.1697, 0.0888, 0.8722]], "relaxed_in": "r²SCAN", "starting_structure": "a measured one from the Crystallography Open Database"}, "ground_state": {"method": "r²SCAN", "program": "our DFT code", "energy_above_hull_meV_per_atom": 0, "magnetic_order": "none"}, "notes_on_the_results": {"notes": ["VASP then ran HSE06 on three of the defect's structures and on the perfect cell, with the atoms held. Those are the states that were stable in r²SCAN or might become so, and the hybrid hasn't tested any other charge. The valence-band top is the perfect cell's highest level, moved by r²SCAN's step from its k-point to the true top, and the gap of 6.8 eV is HSE06's by our DFT code.", "As the Fermi level rises through the gap, the defect's charge goes from +1 to −1. (+1/−1) lies 4.71 eV above the valence-band top and 2.05 eV below the conduction-band bottom. It takes more than one electron at once (negative U), and there the charge 0 lies 0.44 eV higher.", "Counting from the valence-band top, the study from r²SCAN's energies, in the same gap, has (+1/−1) at 4.67 eV.", "At a charge of +1, it has 4 O at 1.59 to 1.68 Å, where B had 3 O at 1.35 to 1.41 Å, and lies 0.5 Å off the site, and one O atom has moved 1.3 Å towards the defect's site. At a charge of −1, it has 3 O at 1.63 to 1.69 Å, where B had 3 O at 1.35 to 1.41 Å, and lies 0.7 Å off the site.", "HSE06 often makes so wide a gap too narrow, by a few tenths of an eV or, in the widest, by over 2 eV, so levels may lie further from one edge or both than is given, and one just inside the true gap may be missed."], "on_the_method": {"known_error": "Twenty donors' levels were 0.13 eV from measured ones on average, but the eight deeper than 0.1 eV were 0.3 off and the worst 1.2."}}, "run_times": {"this_property": ["Our DFT code, r²SCAN single point (20 atoms, 42 k-points): 16 s on 4 vCPUs (Intel Xeon).", "Our DFT code, HSE06 single point with band energies (20 atoms, 30 k-points, bands at 2 k-points): 78 s on 16 vCPUs (Intel Xeon).", "Our DFT code, r²SCAN single point with band energies (20 atoms, 108 k-points, bands at 4 k-points): 22 s on 4 vCPUs (Intel Xeon).", "Our DFT code, r²SCAN DFPT Γ-point phonons, permittivity and Born charges with their ground state (20 atoms, 42 k-points, further k-points of its own for the field's response): 41 s on 16 vCPUs (Intel Xeon).", "pydefect, finite-size charge corrections, 11 runs: 1 to 3 s each on 4 vCPUs (AMD EPYC), summing to 21 s.", "Its runs, timed or not, include those on the perfect crystal, and the semilocal search for the defect's structures."]}}